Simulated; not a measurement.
{"formula": "FeAl2", "space_group": "Fddd", "property": "magnetic ground state among collinear orders", "method": {"name": "r²SCAN", "program": "dft", "known_error": "On insulators without a U in our tests, it told rightly whether a magnet has a net moment or is an antiferromagnet in 124 of 135, missed measured ordered moments by 0.4 μB on average, and gave an order to 9 of 22 that really have none. Its competing phases and elements may have used any of our builds. Put on one zero, their energies agreed within 0.13 meV per atom in nine of ten, but about one magnetic run in fifty ended in another state."}, "notes": ["The moments are spins alone, and a site's is that within a sphere whose radius is about 0.4 of its atom's shortest bond.", "r²SCAN puts the magnetic metals Cr, Fe and Co too low in energy beside many of their compounds, so one that has been made can seem unstable, most of all where that element is among its competing phases.", "In an intermetallic compound, boride, carbide or silicide of a transition metal, the gap in r²SCAN can be too wide as well as too narrow."], "values": {"magnetic_order": "antiferromagnetic", "kind_of_order_is_decided_in_this_method": true, "net_moment_μB_per_formula_unit": 0.0, "site_moments_μB": {"Fe": [1.67, -1.67]}}, "structure": {"origin_choice": 2, "cell": {"a": 4.653, "b": 7.807, "c": 8.612}, "sites": [["Fe", "8a", 0.125, 0.125, 0.125], ["Al", "16f", 0.125, 0.4511, 0.125]], "relaxed_in": "r²SCAN", "starting_structure": "a calculated one from the Alexandria database"}, "ground_state": {"method": "r²SCAN", "program": "dft", "energy_above_hull_meV_per_atom": 31}, "notes_on_the_results": {"notes": ["The crystal lies 31 meV per atom above another structure of this formula, one built by analogy with a form of RuAl₂, in space group I4/mmm.", "Spins are opposed in all of the Fe–Fe pairs at 3.13 Å. The spins form alternating (001) layers, 2.2 Å apart.", "This is the lowest state found from eight collinear starts. With the two compared states relaxed and with the full k-points, this state lies 138 meV per Fe below the state without moments."]}}